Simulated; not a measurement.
{"formula": "Ba4CaCu2O6(CO3)", "space_group": "Amm2", "property": "band gap under pressure", "method": {"name": "r²SCAN, from cells of slightly less and more volume with the shape and atoms relaxed, at 0 K", "program": "dft", "known_error": "In our tests of r²SCAN on nine mostly stiff crystals without moments, the gap's dE/d ln V was on average 1.0 eV from the measured one and its dE/dP 7 meV per GPa, though a soft crystal's error per GPa can be many times that."}, "caution": "Some of these results are doubtful; see the notes after them.", "structure": {"cell": {"a": 8.188, "b": 8.032, "c": 8.271}, "sites": [["Ba", "8f", 0.2333, 0.2479, 0], ["Ca", "2a", 0, 0, 0.254], ["Cu", "2a", 0, 0, 0.7512], ["Cu", "2b", 0.5, 0, 0.2672], ["C", "2b", 0.5, 0, 0.7776], ["O", "2a", 0, 0, 0.5295], ["O", "2a", 0, 0, 0.9748], ["O", "2b", 0.5, 0, 0.9342], ["O", "4c", 0.2812, 0, 0.2641], ["O", "4c", 0.3624, 0, 0.702], ["O", "4d", 0, 0.2253, 0.7513]], "relaxed_in": "r²SCAN", "starting_structure": "a calculated one from the Materials Project"}, "values": {"gap_slope_with_pressure_meV_per_GPa": 45.4, "gap_slope_with_log_volume_eV": -3.7, "least_direct_gap_slope_with_log_volume_eV": -3.2, "hydrostatic_bulk_modulus_GPa": 81.4}, "ground_state": {"method": "r²SCAN", "program": "dft", "energy_above_hull_meV_per_atom": 0, "band_gap_eV": 0.57, "magnetic_order": "none"}, "notes_on_the_results": {"notes": ["With 2% less and more volume (steps of 0.02 in ln V), and the shape and atoms relaxed, the pressure changes by +1.71 and −1.55 GPa, which is a bulk modulus of 81.4 GPa. Each 1% of volume changes a by 0.35%, b by 0.29% and c by 0.36%.", "The r²SCAN gap changes by +74 meV when squeezed and by −74 meV when stretched, so dE/d ln V is −3.70 eV and dE/dP is 45.4 meV per GPa.", "The least direct gap changes by +64 meV when squeezed and by −64 meV when stretched, so its dE/d ln V is −3.20 eV and its dE/dP is 39.2 meV per GPa.", "The remaining notes are on the crystal's structure and ground state.", "At its size, the gap in r²SCAN is typically 20 to 40% too narrow, by our tests, and can be under half the real one."]}, "run_times": {"this_property": ["r²SCAN relaxation in a fixed cell, 6 runs (17 atoms, 150 k-points): from 25 s (3 steps) to 43 s (5 steps) on 16 vCPUs (AMD EPYC), summing to 3.3 min.", "r²SCAN single point with band energies, 3 runs (17 atoms, bands at 41 k-points): from 14 s (96 k-points) to 17 s (108 k-points) on 16 vCPUs (AMD EPYC), summing to 46 s.", "Together these used 65 vCPU-minutes."]}}